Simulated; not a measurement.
{"formula": "C8H12N2NiO4S", "space_group": "Pmc2_1", "property": "magnetic ground state among collinear orders", "method": {"name": "r²SCAN+rVV10", "program": "dft", "known_error": "On insulators without a U in our tests, it told rightly whether a magnet has a net moment or is an antiferromagnet in 124 of 135, missed measured ordered moments by 0.4 μB on average, and gave an order to 9 of 22 that really have none. Its competing phases and elements may have used one too. Put on one zero, their energies agreed within 0.13 meV per atom in nine of ten, but about one magnetic run in fifty ended in another state."}, "notes": ["The moments are spins alone, and a site's is that within a sphere whose radius is about 0.4 of its atom's shortest bond.", "A label such as O1 counts that element's sites, in the structure's order.", "Without a U, the gap in r²SCAN+rVV10 of a compound with moments on an open d shell can be several times too narrow."], "caution": "Some of these results are doubtful; see the notes after them.", "structure": {"cell": {"a": 10.636, "b": 4.755, "c": 9.602}, "sites": [["N", "4c", 0.3501, 0.0531, 0], ["H", "2a", 0, 0.1456, 0.3644], ["H", "2a", 0, 0.3924, 0.7167], ["H", "4c", 0.2017, 0.4182, 0.1319], ["H", "4c", 0.2184, 0.2311, 0.4214], ["H", "4c", 0.2427, 0.0695, 0.8204], ["H", "4c", 0.3439, 0.008, 0.1034], ["H", "4c", 0.3712, 0.2619, 0.9954], ["Ni", "2b", 0.5, 0.1594, 0.4176], ["C", "2a", 0, -0.023, 0.4408], ["C", "2a", 0, 0.443, 0.1383], ["C", "4c", 0.1144, 0.1257, 0.9891], ["C", "4c", 0.1141, 0.3379, 0.0894], ["C", "4c", 0.2314, 0.0037, 0.4277], ["O", "2b", 0.5, 0.1004, 0.7483], ["O", "2b", 0.5, 0.4582, 0.5753], ["O", "4c", 0.3884, 0.4573, 0.2938], ["S", "2b", 0.5, 0.4096, 0.7284]], "relaxed_in": "r²SCAN+rVV10", "starting_structure": "a measured one from the Crystallography Open Database"}, "values": {"magnetic_order": "ferromagnetic", "kind_of_order_is_decided_in_this_method": false, "net_moment_μB_per_formula_unit": 2.0, "magnetisation_T": 0.096, "site_moments_μB": {"Ni": 1.63, "O1": 0.04, "O2": 0.04, "O3": 0.03}, "list_of_orders": [{"order": "spins opposed in none of the Ni–Ni pairs at 4.75 Å, none at 5.03 Å and all at 10.64 Å", "energy_meV_per_magnetic_atom": -0.1}, {"order": "parallel spins", "energy_meV_per_magnetic_atom": 0}, {"order": "spins opposed in none of the Ni–Ni pairs at 4.75 Å, half at 5.03 Å and all at 10.64 Å", "energy_meV_per_magnetic_atom": 0.2}, {"order": "spins opposed in all of the Ni–Ni pairs at 4.75 Å, all at 5.03 Å and all at 10.64 Å", "energy_meV_per_magnetic_atom": 0.4}]}, "ground_state": {"method": "r²SCAN+rVV10", "program": "dft", "energy_above_hull_meV_per_atom": 154}, "notes_on_the_results": {"notes": ["By their coarse meshes of k-points, the list's energies can be several meV off.", "The lowest orders that were compared lie within 1 meV per magnetic atom of each other, so in this method the crystal would order only below about 10 K, if at all, unless other pairs of spins couple more strongly.", "The magnetic order is undecided, since the lowest states are too close to rank with confidence. One of them has opposed spins and no net moment, and the values are for another.", "No state is clearly lower than this one, of those found from 13 collinear starts. The list's distances and energies, per Ni, are from rougher runs with fewer k-points, on the structure relaxed from parallel spins. With the full k-points, and relaxed only where that promised a gain, the best other state lies 0.1 meV per Ni lower. That is so slight that parallel spins are shown by convention. The gap depends on the order: in r²SCAN+rVV10 and on the same k-points, another state, with opposed spins and no net moment, has a gap that is 0.06 eV wider. The list leaves out further states, from +0.4 up."]}}